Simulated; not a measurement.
{"formula": "BaYAuTe2Se", "space_group": "Cmcm", "property": "orbital make-up of the electronic states", "method": {"name": "r²SCAN+rVV10, with Löwdin's projections of the states", "program": "our DFT code", "known_error": "In our tests on 61 crystals, our DFT code and VASP agreed within 0.05 eV on a centre and 1 point on a share nine times in ten, but another choice of orbitals often changes a share by 10 to 60% of itself, and typically moves a centre by 0.1 eV, or by 0.3 for an early metal's d and 0.7 for a metal's p."}, "notes": ["Our DFT code projects the states on free atoms' orbitals, made orthogonal by Löwdin's method, and our own script averages over energy, so counts and shares are approximate.", "A shell's centre is the mean energy of the middle 80% of its filled states, over all its element's atoms, and its marks are the means around their 10% and 90% points. Its count includes its share of the bonds, so a formally empty shell has one too.", "Energies are from the valence-band top, and states are counted down to −12 eV, or −17 for Ba 5p, Y 4d, Te 5s, Te 5p and Se 4p. A shell may have gaps between its marks, so its centre is a mean and needn't be a level. Weight in a distant band can pull a mark far out, and the centre too.", "The shares of the highest filled and the lowest empty state are means over any states that are degenerate with them. Those within 0.3 eV can differ, since a flatter band nearby can outweigh that state.", "The rest of the states lies in shells that aren't named, such as most elements' outer s, or in no orbital, as between the atoms. Most metals' empty p shells aren't projected on, so their neighbours' counts and shares take in part of that weight.", "The empty d shell of Ba is projected on for the shares, and not for the counts.", "The d shells of Ba and Y are wide enough to take in part of the neighbours' states, so their weight in the filled states can be too high.", "These states are calculated without spin–orbit coupling, which would split Au 5d, Ba 5p, Se 4p and Te 5p.", "The remaining notes are on the crystal's structure and ground state.", "Without spin–orbit coupling, a narrow gap in r²SCAN+rVV10 of a compound of Sb, Te, Hg or Tl can be too wide as well as too narrow.", "With spin–orbit coupling a gap in r²SCAN+rVV10 is usually too narrow, so it needn't be nearer the real one than the gap without."], "structure": {"cell": {"a": 4.404, "b": 14.758, "c": 10.931}, "sites": [["Ba", "4c", 0, 0.2613, 0.25], ["Y", "4a", 0, 0, 0], ["Au", "4c", 0, 0.5304, 0.25], ["Te", "8f", 0, 0.3569, 0.5513], ["Se", "4c", 0, 0.9268, 0.25]], "relaxed_in": "r²SCAN+rVV10", "starting_structure": "a calculated one from the Open Quantum Materials Database"}, "values": {"filled_shells": {"Ba 5p": {"electrons_per_atom": 6.0, "centre_eV": -13.56, "lower_mark_eV": -14.0, "upper_mark_eV": -12.7}, "Y 4d": {"electrons_per_atom": 1.9, "centre_eV": null, "lower_mark_eV": null, "upper_mark_eV": -1.2}, "Au 5d": {"electrons_per_atom": 9.7, "centre_eV": -4.13, "lower_mark_eV": -5.1, "upper_mark_eV": -1.7}, "Te 5s": {"electrons_per_atom": 1.8, "centre_eV": -11.02, "lower_mark_eV": -11.5, "upper_mark_eV": -8.9}, "Te 5p": {"electrons_per_atom": 4.9, "centre_eV": -2.47, "lower_mark_eV": -4.7, "upper_mark_eV": -0.9}, "Se 4p": {"electrons_per_atom": 4.9, "centre_eV": -3.23, "lower_mark_eV": -5.3, "upper_mark_eV": -1.1}}, "shares_within_0.3_eV_of_the_valence_band_top_percent": {"Te 5p": 50, "Se 4p": 27, "Au 5d": 16, "Y 4d": 2, "Ba 5d": 1, "the rest": 2}, "shares_within_0.3_eV_of_the_conduction_band_bottom_percent": {"Y 4d": 56, "Ba 5d": 25, "Te 5p": 5, "Au 5d": 3, "Se 4p": 3, "the rest": 8}, "shares_of_the_highest_filled_state_percent": {"Te 5p": 52, "Se 4p": 31, "Au 5d": 16, "the rest": 2}, "shares_of_the_lowest_empty_state_percent": {"Y 4d": 55, "Ba 5d": 26, "Au 5d": 5, "Se 4p": 4, "Te 5p": 3, "the rest": 7}}, "ground_state": {"method": "r²SCAN+rVV10", "program": "our DFT code", "energy_above_hull_meV_per_atom": 39, "magnetic_order": "none"}, "notes_on_the_results": {"notes": ["Part of Y 4d lies far down, among the s bands, which pull its lower mark down to −9.7 eV, and can pull its centre too, which comes out at −3.23 eV, so neither is given as a value.", "The highest energy at which Ba 5p holds most of the states is −13.39 eV, and the next band begins 0.25 eV above that."]}, "run_times": {"this_property": ["Our DFT code, r²SCAN+rVV10 single point with density of states, 2 runs (12 atoms, 147 k-points, 845-point k-mesh for the density of states): 42 to 60 s each on 16 vCPUs (AMD EPYC).", "Of these, the runs added for the analysis of the shells (methods run: r²SCAN+rVV10) used 16 vCPU-minutes.", "Of these, the runs added for the analysis of the band edges (methods run: r²SCAN+rVV10) used 11 vCPU-minutes.", "A calculation may also rest on runs that weren't added for it."]}}